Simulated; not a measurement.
{"formula": "KMg3(CO3)4", "space_group": "R32", "property": "electric field gradients and quadrupole couplings", "method": {"name": "r²SCAN", "program": "dft", "known_error": "In our tests on 74 crystals, none a known magnet or with a U, 83 quadrupole couplings lay typically 10% from the measured ones, but small ones can be far off, and in four salts with nearly degenerate d orbitals Fe's Mössbauer splittings were mostly 1.6 to 3 times too large."}, "notes": ["The gradients are for atoms at rest. Vzz is the tensor's principal value of largest size. A coupling is the size of eQVzz/h, for the isotope's tabulated quadrupole moment Q (Stone, IAEA, INDC(NDS)-0833, 2021). A site's number counts its element's sites in the structure's order.", "The gradients are those of the magnetic state, whose order, uneven filling of the orbitals or slight distortion can give a site a gradient or an asymmetry that the structure's symmetry forbids. Where it makes a site's atoms differ, the largest is given. An NQR line leaves out the hyperfine field of that order, which would split it.", "The remaining notes are on the crystal's structure and ground state.", "Without a U, r²SCAN can turn an insulating oxide or halide with moments into a metal.", "r²SCAN can give a metal moments that are too large, or that the real one lacks, and can choose the wrong order."], "caution": "The crystal's structure or ground state is in some doubt; see the notes after the results.", "values": {"sites": {"K": {"Vzz_1e21_V_per_m2": -2.11, "asymmetry": 0.0, "isotope": "39K", "quadrupole_coupling_size_MHz": 3.08, "highest_NQR_line_MHz": 1.54}, "Mg": {"Vzz_1e21_V_per_m2": 0.95, "asymmetry": 0.18, "Vzz_axis": "at 78° to its shortest bond (to O)", "isotope": "25Mg", "quadrupole_coupling_size_MHz": 4.58, "highest_NQR_line_MHz": 1.37}, "C1": {"Vzz_1e21_V_per_m2": 3.22, "asymmetry": 0.0}, "C2": {"Vzz_1e21_V_per_m2": 2.92, "asymmetry": 0.15}, "O1": {"Vzz_1e21_V_per_m2": 12.1, "asymmetry": 0.61, "isotope": "17O", "quadrupole_coupling_size_MHz": 7.51, "highest_NQR_line_MHz": 2.12}, "O2": {"Vzz_1e21_V_per_m2": 11.7, "asymmetry": 0.74, "isotope": "17O", "quadrupole_coupling_size_MHz": 7.23, "highest_NQR_line_MHz": 2.0}, "O3": {"Vzz_1e21_V_per_m2": 11.2, "asymmetry": 0.65, "isotope": "17O", "quadrupole_coupling_size_MHz": 6.92, "highest_NQR_line_MHz": 1.94}}}, "structure": {"cell": {"a": 9.538, "c": 8.152}, "sites": [["K", "3a", 0, 0, 0], ["Mg", "9d", 0.5506, 0, 0], ["C", "3b", 0, 0, 0.5], ["C", "9e", 0.4513, 0, 0.5], ["O", "9e", 0.5876, 0, 0.5], ["O", "9e", 0.8655, 0, 0.5], ["O", "18f", 0.0115, 0.2157, 0.2027]], "relaxed_in": "r²SCAN", "starting_structure": "a calculated one from the Alexandria database"}, "ground_state": {"method": "r²SCAN", "program": "dft", "energy_above_hull_meV_per_atom": 50, "magnetic_order": "ferromagnetic", "kind_of_order_is_decided_in_this_method": false}, "notes_on_the_results": {"notes": ["At K, C1, C2, O1, O2 and O3, a coarser mesh of k-points may change the gradient by up to a quarter, or by 0.04 × 10²¹ V/m² where it is small.", "The remaining notes are on the crystal's structure and ground state.", "The magnetic order is undecided, since a rougher run with opposed spins, which are slight within the atomic spheres, ended near or below parallel spins and wasn't followed up.", "The ground state's Fermi level lies about 0.1 eV below a gap of about 5.6 eV, with 1 hole between them for every 20 atoms. A functional without exact exchange, or a high symmetry, can spread out a carrier that the real crystal traps."]}, "run_times": {"this_property": ["r²SCAN single point with electric field gradients, 2 runs (20 atoms, spin-polarised): 65 s (486 k-points) and 1.8 min (1,152 k-points) on 16 vCPUs (Intel Xeon)."]}}